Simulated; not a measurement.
{"material": "amorphous Hf₇₄Al₁₈La₈ oxynitride with 25% N", "nominal_atomic_percent": {"Al": 6.76, "Hf": 27.8, "La": 3.01, "N": 15.61, "O": 46.83}, "how_its_cells_were_made": "The learned potential PET-MAD-S 1.6 cooled 6 melts of about 101 atoms (starting temperature 4400 to 4500 K) at 97 to 99 K/ps, with its pressure corrected to DFT's, to 45% of their starting temperature, and then to 300 K in a few ps. VASP, in r²SCAN+rVV10 without spin, then relaxed each glass's atoms and volume at 0 K. Springs kept the hot anions from pairing. So fast a quench leaves more disorder than a real glass has, and the composition may really crystallise or unmix.", "cell": "Number 1 of 6. One cell's values scatter about the glass's.", "atoms_in_the_cell": {"Al": 7, "Hf": 28, "La": 3, "N": 16, "O": 47}, "structure": {"method": "A learned potential's quench, last relaxed in r²SCAN+rVV10 by our DFT code.", "cubic_cell_side_angstrom": 10.969, "positions_angstrom": {"Al": [[0.76, 10.87, 8.25], [5.46, 1.06, 2.41], [3.92, 7.02, 3.49], [10.17, 2.95, 4.02], [9.52, 1.52, 6.78], [10.66, 0.58, 2.62], [1.99, 7.36, 6.2]], "Hf": [[2.07, 2.54, 2.65], [1.2, 10.52, 0.16], [5.28, 6.98, 6.48], [6.92, 8.7, 3.48], [9.77, 4.56, 10.59], [2.93, 6.1, 8.58], [0.69, 5.54, 4.02], [6.59, 1.62, 5.46], [1.42, 1.97, 6.02], [7.98, 9.9, 0.25], [8.65, 7.08, 5.5], [6.82, 5.96, 9.33], [7.49, 6.32, 1.47], [4.2, 0.7, 7.18], [3.58, 4.34, 5.27], [10.34, 9.68, 5.55], [1.4, 6.97, 0.94], [3.13, 9.15, 8.75], [7.98, 3.04, 2.02], [7.41, 2.27, 9.26], [4.72, 3.45, 8.19], [1.81, 2.7, 9.79], [10.04, 8.62, 2.47], [6.78, 4.82, 4.38], [4.95, 0.24, 10.32], [0.02, 4.62, 6.99], [3.94, 10.53, 4.24], [4.66, 7.84, 0.6]], "La": [[7.2, 9.75, 7.6], [4.58, 4.14, 0.79], [10.26, 7.56, 8.88]], "N": [[8.91, 8.74, 4.2], [5.82, 6.34, 0.06], [1.22, 6.23, 7.56], [5.38, 0.08, 5.6], [3.09, 7.51, 10.16], [0.23, 6.92, 2.57], [6.24, 4.02, 9.45], [4.33, 5.23, 7.2], [6.07, 1.9, 7.55], [3.49, 7.83, 7.22], [1.56, 3.96, 5.38], [10.91, 0.38, 6.75], [9.2, 8.46, 6.91], [8.09, 8.32, 1.6], [10.24, 5.78, 5.4], [4.89, 10.19, 8.55]], "O": [[3.44, 3.91, 3.21], [5.49, 7.53, 2.48], [10.95, 10.11, 3.56], [5.81, 9.51, 0.28], [2.49, 6.37, 4.73], [7.06, 0.41, 9.96], [8.38, 2.89, 0.03], [3.44, 2.62, 6.65], [9.46, 1.85, 2.74], [5.57, 1.74, 0.81], [8.27, 0.61, 5.94], [2.65, 2.87, 0.78], [4.93, 5.97, 4.56], [3.74, 1.11, 2.91], [0.28, 3.36, 10.73], [0.61, 8.76, 0.81], [3.6, 8.64, 4.02], [1.13, 0.86, 1.63], [6.46, 4.5, 2.25], [8.42, 6.29, 10.44], [3.88, 1.79, 9.3], [3.19, 4.32, 9.54], [0.78, 0.9, 9.72], [6.71, 1.88, 3.29], [1.05, 2.97, 7.9], [9.68, 5.02, 8.53], [0.65, 1.66, 4.03], [3.25, 6.63, 1.84], [2.71, 0.47, 5.46], [8.46, 3.74, 4.02], [0.92, 9.36, 9.17], [5.55, 3.42, 5.17], [7.16, 5.75, 6.15], [6.31, 7.48, 8.14], [0.28, 6.03, 10.63], [9.7, 10.55, 1.24], [2.45, 10.89, 7.87], [8.93, 4.86, 1.52], [9.03, 2.15, 8.29], [7.6, 6.54, 3.59], [3.16, 10.31, 10.86], [5.79, 10.35, 2.94], [10.17, 2.85, 5.84], [6.47, 8.33, 5.45], [0.94, 8.64, 5.83], [0.37, 3.88, 2.92], [8.6, 9.13, 9.61]]}}, "density": {"method": "The volume that VASP's r²SCAN+rVV10 gave after the learned potential's quench.", "known_error": "It was 4% from the measured density (root mean square) in 45 oxide glasses and dense films.", "g_per_cm3": 8.28}, "thermal_conductivity": {"method": "Calculated by the harmonic theory of Allen and Feldman, in r²SCAN+rVV10 without spin, by our plane-wave PAW DFT code. That relaxed the cell's atoms again at its volume, to 0.003 eV/Å, and found its force constants by perturbation theory, at 500 eV and Γ. They were interpolated to 4×4×4 wavevectors, with the long-ranged forces of the Born charges. A mode's diffusivity sums its couplings to the others by the heat flux, and we gave that sum's delta function a Gaussian's standard deviation of 1.1 meV, which is four spacings of the lower half of the modes. The modes have Bose–Einstein statistics, and the structure is frozen at every temperature. Anharmonicity, the long free paths of sound waves, any electrons' heat and a film's interfaces are left out.", "known_error": "It usually reads low, and it failed its check on films. For about 55 bulk oxide glasses at room temperature, it gave a median 0.8 of the measured value, and 0.65 to 1.1 for eight in ten. About a quarter of those were measured as diffusivities, which we multiplied by our own heat capacities. For 19 oxide and nitride films the median was 0.8 too, but that range was 0.5 to 1.6, and it predicted the changes between one laboratory's films no better than assuming none. In–Zn and In–Ga–Zn oxides read 0.45 to 0.75, and no oxide of Hf or Zr could be checked. Other temperatures are nearly unchecked, and the cold values can be much lower still, as Si₃N₄'s was at 100 K.", "at_300_k_w_per_m_k": 0.726, "along_x_y_and_z_at_300_k_w_per_m_k": [0.696, 0.732, 0.75], "by_temperature_w_per_m_k": {"100 K": 0.367, "150 K": 0.495, "200 K": 0.595, "250 K": 0.671, "300 K": 0.726, "400 K": 0.797, "500 K": 0.838, "600 K": 0.863}}, "dielectric_response": {"method": "Perturbation theory in r²SCAN+rVV10 by our DFT code, on a shifted 2×2×2 mesh, with the ions' part from the harmonic modes at Γ. One soft mode can dominate that part in a cell.", "known_error": "These weren't themselves checked against measurements. In 356 oxide cells both constants were a median 2% above those of a method in VASP, whose static constant erred by about 25% against measured oxides. That one was 1.6 to 1.8 times too high for five of nine films with much La or Zr, and only 0.4 to 0.6 of the four highest measured constants, those of Nb₂O₅, SrTa₂O₆, LaLuO₃ and a bismuth borate.", "electronic_dielectric_constant": 4.67, "static_dielectric_constant": 18.5, "mean_born_charges_e": {"Al": 2.96, "Hf": 4.71, "La": 4.26, "N": -3.07, "O": -2.47}}, "run_times": ["r²SCAN+rVV10 relaxation, perturbation theory with a field and Allen–Feldman sums in our DFT code (101 atoms): 849 s on 16 vCPUs (AMD EPYC)."]}